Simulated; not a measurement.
{"material": "amorphous SiO₂/largely crystalline HfO₂ with an oxide layer of Gd, at 3.6×10¹⁴ cations/cm²", "family": "thinner and thicker dipole layers between amorphous silica and largely crystalline hafnia", "design": {"dopant": "Gd", "codopant": null, "share": 50, "cations": 4}, "added_cations_1e14_per_cm2": {"Gd": 3.63}, "method": "Learned potentials made this structure. NEP89 quenched the two films, and PET-MAD relaxed them, and then, with every mass set to 25 u, melted the middle of the stack at 5000 K, held it at 3200 K for 4.5 ps, cooled it to 1400 K in 9 ps and then to 100 K, and relaxed it. r²SCAN in VASP at 420 eV (PAW, Γ point, dipole correction) then relaxed it for up to 12 steps, towards 0.12 eV/Å. Atoms tagged 0 stayed where the potentials put them, and those tagged 2 moved as one body. A threshold shift is the vacuum step of a blank, which is the same stack with a layer of HfO₂, less this stack's. The learned potential is poor for open 4f shells, so it melted Y in place of Gd, and only the DFT relaxation tells the two apart. There Gd is trivalent, with its 4f electrons held in the core, so their levels are left out of the gap. Our DFT code has no PAW file of Eu, Gd or Yb with 4f in the core, so VASP calculated these cells. The undoped ones are our DFT code's. The blank's layer has as many cations as this one. What HSE06 adds to the blank is taken from a blank with eight. No cell was tested for whether bonds still join the silica to the hafnia.", "check_against_measurements": "At this dose the method failed its check. With La, Al and Y, mean shifts from the blank were 0.165 V off, where predicting no shift gives 0.166, though the three came out in the measured order. From the stack with no layer, which wasn't the check's zero, they were 0.05 V off. The measured values were interpolated or scaled from other doses, and the other elements and quantities are unchecked at this one. Measured with Gd alone, in other stacks: about −0.35 V from a cap of unknown dose, though +0.11 V without the gate's silicon overlayer (Caraveo-Frescas et al., Applied Physics Letters, 2012).", "limits": "There is no silicon channel, gate metal or fixed charge, and the layer was put at the interface by hand. The potentials have no explicit long-range electrostatics. PET-MAD's energies favour large dipoles more than r²SCAN's do, so it probably exaggerates differences between layers. The slab's free faces can set its gap. The melt's height is fixed by an assumed volume for each oxide, which the added thickness mostly repeats.", "note": "This is one small glass. Its step scatters from glass to glass by 0.6 to 1.2 V, depending on the layer, so only the mean of many is a prediction. A state's shares are of its weight inside VASP's PAW spheres, and another division would give other shares.", "zero_of_the_shifts": "The blank only adds HfO₂ to HfO₂, which should shift nothing, yet its vacuum step lies 0.21 ± 0.05 V from that of the stack with no layer, for an unknown cause. So the zero of these shifts is unsure by about that much, and those from the blank were mostly more negative than the measured ones.", "threshold_shift_of_all_cells_V": {"mean": -0.266, "standard_error": 0.08, "cells": 127, "mean_from_the_stack_with_no_layer": -0.051}, "r2SCAN": {"vacuum_step_hafnia_less_silica_eV": -0.653, "slab_gap_eV": 4.331, "highest_filled_state_shares": {"O": 0.94, "Si": 0.0, "Hf": 0.06, "Gd": 0.0}, "lowest_empty_state_shares": {"O": 0.19, "Si": 0.04, "Hf": 0.6, "Gd": 0.18}, "threshold_shift_V": -1.303, "largest_force_left_eV_per_angstrom": 1.023, "dopants": {"Gd": {"effective_coordination_number": 5.3, "oxygen_bond_angstrom": 2.298, "share_of_its_oxygens_on_Si": 0.47, "share_of_its_oxygens_on_Hf": 0.68}}, "Si_O_Si_bridges": 42, "oxygens_on_one_Si": 12, "O_O_bonds": 0}, "structure_from_the_learned_potentials": {"cell_angstrom": [10.5, 10.5, 28.0], "elements": "O O O O O Si O Si O O O O Si O Si O Si O Si O O O O Si O Si Si Si O Si O O O Si O Si Si O Si Si O O Si O O Si O Si O O O O O O O Si Si O O O O Si O O O O O O Si O O Si O O O O Hf O Hf Hf Hf Hf O O O O O O O Hf O O O O O O Hf O Hf Hf O O O O O O Hf O O O O Hf O Hf O O O Hf O Hf O O O O Hf O O O O O Hf Hf Hf O O Hf Hf O O Hf O Hf Hf Hf Gd O O Gd O Gd O Gd O O", "tags": "1110100010101001100111111110100100011111110100100011001110100000010000101121112222212122212111212212111121221121212122222211221222121111121121121111111111", "positions_angstrom": [[4.359, 3.587, 12.339], [2.378, 7.666, 9.944], [5.986, 5.632, 11.611], [7.817, 4.798, 8.122], [1.35, 5.638, 14.461], [1.522, 1.25, 6.371], [5.402, 3.393, 7.865], [4.64, 0.647, 6.502], [3.502, 1.125, 13.115], [2.52, 8.545, 5.551], [4.17, 4.602, 9.917], [1.077, 5.396, 6.852], [4.44, 0.524, 9.616], [9.558, 6.74, 8.083], [8.636, 4.002, 6.966], [9.598, 0.766, 9.359], [3.487, 7.52, 11.107], [3.071, 0.876, 6.257], [10.462, 2.067, 8.725], [4.866, 7.49, 10.263], [3.351, 8.553, 12.318], [7.329, 6.712, 9.585], [1.917, 2.734, 12.009], [9.905, 7.248, 11.434], [0.028, 0.768, 11.8], [8.441, 7.734, 14.086], [3.467, 2.24, 11.997], [1.106, 8.886, 6.269], [6.809, 8.302, 11.665], [4.436, 5.568, 5.87], [0.708, 10.421, 5.809], [0.38, 2.886, 10.023], [4.964, 9.688, 5.869], [10.241, 6.297, 6.664], [1.336, 2.779, 5.766], [6.572, 9.915, 11.688], [4.517, 4.924, 11.471], [7.996, 0.15, 11.386], [1.164, 4.742, 15.758], [9.473, 10.423, 10.763], [3.398, 6.064, 11.929], [9.574, 5.963, 10.418], [2.011, 4.146, 6.398], [9.76, 8.804, 10.786], [1.316, 8.785, 7.895], [4.153, 4.334, 8.35], [9.847, 3.24, 12.434], [5.995, 3.208, 6.341], [0.04, 7.7, 5.886], [4.352, 5.691, 7.491], [8.846, 6.992, 12.674], [6.936, 7.313, 14.483], [7.597, 3.036, 6.235], [9.241, 5.176, 5.997], [3.071, 10.149, 9.523], [0.406, 2.441, 11.584], [6.329, 7.028, 10.79], [9.753, 3.099, 7.707], [5.591, 10.288, 10.459], [5.626, 4.54, 5.476], [3.855, 8.33, 7.79], [4.02, 8.399, 6.16], [4.667, 7.1, 5.424], [5.421, 1.825, 5.737], [1.115, 1.322, 7.916], [3.972, 1.82, 10.478], [2.792, 3.655, 7.751], [5.012, 0.698, 8.087], [2.661, 8.774, 8.813], [3.067, 4.83, 5.356], [0.493, 5.601, 17.013], [8.626, 5.834, 9.052], [1.836, 2.534, 18.314], [7.941, 0.165, 16.814], [2.41, 1.883, 22.642], [0.84, 7.186, 12.127], [4.165, 9.642, 18.247], [7.869, 5.15, 16.74], [7.66, 8.281, 22.215], [2.408, 5.695, 21.12], [0.659, 8.282, 22.218], [0.66, 3.03, 22.218], [7.66, 6.808, 20.828], [9.374, 0.42, 18.951], [0.659, 9.532, 20.633], [0.292, 0.371, 16.612], [0.66, 1.559, 20.828], [5.91, 7.136, 22.642], [0.66, 4.282, 20.635], [5.551, 7.582, 15.869], [9.407, 9.575, 22.589], [5.997, 10.37, 13.122], [7.325, 2.713, 17.219], [3.436, 0.334, 16.81], [9.408, 1.883, 22.641], [4.948, 2.186, 15.573], [4.16, 8.281, 22.219], [7.658, 1.558, 20.827], [6.048, 3.789, 16.003], [5.909, 5.694, 21.12], [9.317, 5.594, 18.982], [5.094, 5.575, 16.306], [6.096, 5.474, 19.019], [9.422, 7.061, 15.219], [2.409, 7.134, 22.644], [8.957, 1.66, 14.905], [5.908, 0.445, 21.117], [9.409, 7.134, 22.643], [5.929, 10.38, 18.882], [7.326, 7.846, 17.388], [4.157, 4.28, 20.636], [0.516, 9.936, 18.392], [7.659, 9.532, 20.632], [2.128, 7.318, 13.651], [4.157, 9.531, 20.634], [4.686, 3.503, 17.854], [2.407, 9.576, 22.592], [2.408, 0.446, 21.118], [0.66, 6.809, 20.829], [9.409, 0.446, 21.116], [5.909, 1.885, 22.642], [5.908, 4.326, 22.594], [3.885, 7.621, 14.746], [5.519, 9.59, 15.798], [7.659, 3.03, 22.218], [4.159, 1.558, 20.829], [2.422, 5.479, 19.0], [4.159, 6.807, 20.831], [7.657, 4.282, 20.635], [2.406, 4.325, 22.595], [7.816, 4.214, 18.55], [9.409, 5.695, 21.119], [7.73, 9.518, 18.387], [9.573, 3.112, 18.406], [7.002, 3.43, 14.364], [3.358, 2.357, 16.966], [4.298, 5.506, 18.195], [9.409, 4.324, 22.591], [2.388, 10.204, 19.032], [9.257, 1.722, 16.919], [5.91, 9.576, 22.591], [0.843, 4.189, 18.576], [9.119, 6.72, 17.15], [4.159, 3.03, 22.219], [3.868, 9.879, 14.225], [8.716, 9.34, 14.071], [4.339, 7.7, 17.77], [9.019, 3.983, 14.16], [0.088, 3.508, 15.646], [10.445, 0.025, 14.278], [9.787, 8.416, 18.139], [6.806, 0.788, 14.94], [2.551, 4.141, 16.321], [1.594, 9.111, 14.346]]}, "structure_after_r2SCAN": {"cell_angstrom": [10.5, 10.5, 28.0], "elements": "O O O O O Si O Si O O O O Si O Si O Si O Si O O O O Si O Si Si Si O Si O O O Si O Si Si O Si Si O O Si O O Si O Si O O O O O O O Si Si O O O O Si O O O O O O Si O O Si O O O O Hf O Hf Hf Hf Hf O O O O O O O Hf O O O O O O Hf O Hf Hf O O O O O O Hf O O O O Hf O Hf O O O Hf O Hf O O O O Hf O O O O O Hf Hf Hf O O Hf Hf O O Hf O Hf Hf Hf Gd O O Gd O Gd O Gd O O", "tags": "1110100010101001100111111110100100011111110100100011001110100000010000101121112222212122212111212212111121221121212122222211221222121111121121121111111111", "positions_angstrom": [[4.408, 3.507, 12.366], [2.395, 7.638, 9.92], [6.003, 5.557, 11.587], [7.817, 4.798, 8.122], [1.649, 5.364, 14.17], [1.522, 1.25, 6.371], [5.402, 3.393, 7.865], [4.64, 0.647, 6.502], [3.472, 1.019, 13.159], [2.52, 8.545, 5.551], [4.172, 4.53, 9.923], [1.077, 5.396, 6.852], [4.482, 0.464, 9.627], [9.558, 6.74, 8.083], [8.636, 4.002, 6.966], [9.579, 0.787, 9.349], [3.512, 7.452, 11.069], [3.071, 0.876, 6.257], [10.462, 2.067, 8.725], [4.889, 7.429, 10.227], [3.432, 8.466, 12.298], [7.335, 6.682, 9.571], [1.964, 2.661, 11.987], [10.048, 7.274, 11.367], [0.02, 0.901, 11.746], [8.938, 7.796, 14.098], [3.5, 2.164, 12.046], [1.106, 8.886, 6.269], [6.882, 8.194, 11.649], [4.436, 5.568, 5.87], [0.708, 10.421, 5.809], [0.396, 2.936, 9.983], [4.964, 9.688, 5.869], [10.241, 6.297, 6.664], [1.336, 2.779, 5.766], [6.62, 9.802, 11.66], [4.537, 4.835, 11.477], [8.019, 0.091, 11.381], [1.724, 4.282, 15.369], [9.507, 10.464, 10.766], [3.431, 5.995, 11.891], [9.626, 6.0, 10.385], [2.011, 4.146, 6.398], [9.872, 8.845, 10.789], [1.316, 8.785, 7.895], [4.153, 4.334, 8.35], [9.995, 3.538, 12.409], [5.995, 3.208, 6.341], [0.04, 7.7, 5.886], [4.352, 5.691, 7.491], [9.051, 6.957, 12.665], [7.47, 7.43, 14.636], [7.597, 3.036, 6.235], [9.241, 5.176, 5.997], [3.079, 10.137, 9.534], [0.414, 2.589, 11.567], [6.333, 6.951, 10.774], [9.753, 3.099, 7.707], [5.632, 10.191, 10.441], [5.626, 4.54, 5.476], [3.855, 8.33, 7.79], [4.02, 8.399, 6.16], [4.667, 7.1, 5.424], [5.421, 1.825, 5.737], [1.115, 1.322, 7.916], [4.062, 1.731, 10.55], [2.792, 3.655, 7.751], [5.012, 0.698, 8.087], [2.661, 8.774, 8.813], [3.067, 4.83, 5.356], [1.594, 5.215, 16.735], [8.626, 5.834, 9.052], [2.6, 2.494, 18.006], [8.726, 0.221, 16.759], [3.448, 1.775, 22.515], [0.964, 7.188, 12.114], [5.121, 9.526, 18.056], [8.976, 5.288, 16.625], [8.698, 8.172, 22.088], [3.446, 5.586, 20.992], [1.698, 8.173, 22.09], [1.698, 2.922, 22.09], [8.698, 6.699, 20.7], [10.431, 0.259, 18.839], [1.697, 9.424, 20.505], [1.034, 0.705, 16.257], [1.698, 1.451, 20.7], [6.949, 7.027, 22.514], [1.698, 4.174, 20.507], [5.816, 7.356, 15.714], [10.446, 9.466, 22.461], [6.112, 10.167, 13.144], [8.054, 2.854, 17.159], [3.727, 0.09, 16.572], [10.447, 1.775, 22.514], [5.774, 1.854, 15.506], [5.198, 8.172, 22.091], [8.697, 1.45, 20.7], [6.683, 3.59, 15.91], [6.947, 5.586, 20.992], [10.459, 5.594, 18.836], [5.86, 5.442, 16.283], [7.05, 5.328, 18.893], [10.104, 7.078, 15.009], [3.447, 7.026, 22.516], [9.351, 1.459, 14.643], [6.947, 0.337, 20.989], [10.448, 7.025, 22.515], [6.861, 10.282, 18.756], [8.69, 7.846, 17.623], [5.196, 4.172, 20.509], [1.685, 10.234, 17.949], [8.697, 9.423, 20.504], [2.284, 7.223, 13.625], [5.196, 9.422, 20.506], [5.113, 3.445, 17.511], [3.445, 9.467, 22.464], [3.447, 0.337, 20.99], [1.698, 6.7, 20.701], [10.448, 0.337, 20.989], [6.947, 1.776, 22.514], [6.947, 4.218, 22.466], [4.201, 7.441, 14.647], [5.949, 9.364, 16.054], [8.697, 2.922, 22.09], [5.198, 1.45, 20.701], [3.323, 5.36, 18.901], [5.197, 6.698, 20.704], [8.695, 4.173, 20.507], [3.444, 4.217, 22.467], [8.802, 4.342, 18.344], [10.448, 5.586, 20.991], [8.743, 9.635, 18.369], [10.431, 3.075, 18.17], [7.59, 3.924, 14.25], [3.928, 2.12, 16.58], [5.188, 5.329, 18.24], [10.447, 4.215, 22.463], [3.488, 10.317, 18.93], [9.918, 1.893, 16.524], [6.948, 9.468, 22.463], [1.668, 4.126, 18.471], [10.274, 6.837, 17.069], [5.198, 2.921, 22.091], [4.115, 9.8, 14.294], [9.192, 9.369, 13.933], [5.148, 7.52, 17.746], [9.474, 4.806, 14.034], [0.356, 3.394, 15.367], [11.034, 0.175, 14.041], [11.46, 8.475, 17.519], [7.474, 0.29, 14.874], [3.017, 3.3, 15.278], [1.908, 8.969, 14.414]]}, "run_times": ["melt and quench of 2 cells with the learned potential PET-MAD, 64 runs (154 atoms): 1,945 to 4,539 s each on 4 vCPUs (AMD EPYC, Intel Xeon).", "r²SCAN relaxation in VASP, 128 runs (154 atoms): 628 to 22,147 s each on 16 vCPUs (AMD EPYC, Intel Xeon).", "HSE06 single point in VASP, 4 runs (154 atoms): 990 to 1,889 s each on 16 vCPUs (AMD EPYC)."]}